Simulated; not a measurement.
{"formula": "Cd2Fe3O8", "space_group": "C2", "property": "electric field gradients and quadrupole couplings", "method": {"name": "r²SCAN+U (U = 2.5 eV on Fe)", "program": "dft", "known_error": "In our tests on 74 crystals, none a known magnet or with a U, 83 quadrupole couplings lay typically 10% from the measured ones, but small ones can be far off, and in four salts with nearly degenerate d orbitals Fe's Mössbauer splittings were mostly 1.6 to 3 times too large."}, "notes": ["The gradients are for atoms at rest. Vzz is the tensor's principal value of largest size. A coupling is the size of eQVzz/h, for the isotope's tabulated quadrupole moment Q (Stone, IAEA, INDC(NDS)-0833, 2021). A site's number counts its element's sites in the structure's order.", "The gradients are those of the magnetic state, whose order, uneven filling of the orbitals or slight distortion can give a site a gradient or an asymmetry that the structure's symmetry forbids. Where it makes a site's atoms differ, the largest is given. An NQR line leaves out the hyperfine field of that order, which would split it.", "The remaining notes are on the crystal's structure and ground state.", "In our tests on oxides, the gap in r²SCAN with a U missed measured ones by 0.5 eV on average, and was about as often too wide as too narrow.", "r²SCAN+U can choose the wrong magnetic order, or give one to a crystal that really has none.", "With a U, an order of the d orbitals can distort a crystal far more than it really does."], "caution": "Some of these results are doubtful; see the notes after them.", "values": {"sites": {"Cd": {"Vzz_1e21_V_per_m2": -5.82, "asymmetry": 0.89}, "Fe1": {"Vzz_1e21_V_per_m2": 4.29, "asymmetry": 0.21}, "Fe2": {"Vzz_1e21_V_per_m2": 3.85, "asymmetry": 0.83}, "Fe3": {"Vzz_1e21_V_per_m2": 3.18, "asymmetry": 0.55}, "O1": {"Vzz_1e21_V_per_m2": -7.52, "asymmetry": 0.93, "Vzz_axis": "at 89° to its shortest bond (to Fe)", "isotope": "17O", "quadrupole_coupling_size_MHz": 4.65, "highest_NQR_line_MHz": 1.25}, "O2": {"Vzz_1e21_V_per_m2": 8.1, "asymmetry": 0.56, "Vzz_axis": "towards a neighbouring Fe", "isotope": "17O", "quadrupole_coupling_size_MHz": 5.01, "highest_NQR_line_MHz": 1.43}, "O3": {"Vzz_1e21_V_per_m2": 8.34, "asymmetry": 0.46, "Vzz_axis": "towards a neighbouring Fe", "isotope": "17O", "quadrupole_coupling_size_MHz": 5.16, "highest_NQR_line_MHz": 1.49}, "O4": {"Vzz_1e21_V_per_m2": 8.57, "asymmetry": 0.46, "Vzz_axis": "towards a neighbouring Fe", "isotope": "17O", "quadrupole_coupling_size_MHz": 5.3, "highest_NQR_line_MHz": 1.53}}}, "structure": {"cell": {"a": 10.69, "b": 5.983, "c": 4.976, "beta": 108.67}, "sites": [["Cd", "4c", 0.2209, 0, 0.6589], ["Fe", "2a", 0, 0.2359, 0], ["Fe", "2a", 0, 0.7628, 0], ["Fe", "2b", 0, 0.5042, 0.5], ["O", "4c", 0.0965, 0.5153, 0.8928], ["O", "4c", 0.1043, 0.2868, 0.4072], ["O", "4c", 0.1078, 0.7144, 0.4098], ["O", "4c", 0.1103, 0.9851, 0.9644]], "relaxed_in": "r²SCAN+U (U = 2.5 eV on Fe)", "starting_structure": "a guess, made by putting other elements into another crystal's structure, and relaxing or resizing it with learned potentials"}, "ground_state": {"method": "r²SCAN+U", "program": "dft", "energy_above_hull_meV_per_atom": 86, "magnetic_order": "ferrimagnetic", "kind_of_order_is_decided_in_this_method": false}, "notes_on_the_results": {"notes": ["By Löwdin's projections, O2's p orbital along the axis of Vzz holds 1.56 electrons, and the two across it 1.78 each on average; O3's p orbital along the axis of Vzz holds 1.54 electrons, and the two across it 1.77 each on average; O4's p orbital along the axis of Vzz holds 1.54 electrons, and the two across it 1.77 each on average. These counts move charge from anions to cations, so they compare only between sites with like neighbours, and to about 0.03 electron. In our tests such counts followed large changes of a gradient, but not always those of about 10%.", "Where the asymmetry is near 1, Vzz's sign and axis say little.", "The remaining notes are on the crystal's structure and ground state.", "The crystal's relaxation began in space group C2/m with 13 atoms in the primitive cell, and didn't keep that symmetry.", "The magnetic order is undecided, since most of the net moment is that of Fe spins, alone or in chains or layers, on which the other spins' couplings largely cancel, and no order was obtained that differs only in that these alternate.", "Against the structure on which the magnetic orders were first compared, the lowest one's relaxation shifts atoms by up to 0.09 Å.", "The electrons with a U may settle in several states, and this is the lowest that a search found in this cell."]}, "run_times": {"this_property": ["r²SCAN+U single point with electric field gradients (13 atoms, 270 k-points, spin-polarised): 48 s on 16 vCPUs (Intel Xeon).", "r²SCAN+U single point (13 atoms, 270 k-points, spin-polarised): 48 s on 16 vCPUs (Intel Xeon).", "Together these used 26 vCPU-minutes."]}}